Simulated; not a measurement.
{"formula": "AgAuF6", "space_group": "R-3", "property": "phonon spectrum", "method": {"name": "harmonic phonons by finite displacements in r²SCAN", "program": "The DFT code for the forces and phonopy 4.13 for the interpolation, with our own scripts for the force constants and sums", "known_error": "In our tests of r²SCAN on insulators without moments, the highest optical frequency at Γ, without any longitudinal shift, was typically 1.3% from the measured one (91 crystals) and the entropy at 298 K 1.2% (62), with nine in ten within about 6 and 4%, but one soft polar mode was 30% too low."}, "notes": ["The force constants are from frozen waves at 4 distinct wavevectors, on a superlattice that is at least 11 Å across. 2 further waves were calculated apart, and the interpolation doesn't use them.", "The LO–TO splitting is from Born charges and ε∞ found by perturbation theory with r²SCAN.", "The optical frequencies at Γ are without the shift of the longitudinal modes.", "The sums over the modes are given whether or not the crystal survives to each temperature, and leave out anharmonicity and thermal expansion.", "An instability between the calculated wavevectors could be missed, as could a weak one to a uniform strain.", "The Debye temperature is that of a Debye spectrum with the same mean frequency, and can lie far from the usual one, which rests on the sound waves.", "Wavevectors q are in the reciprocal axes of the conventional cell.", "The values leave out spin–orbit coupling.", "The remaining notes are on the crystal's structure and ground state.", "r²SCAN puts Cu's and Ag's filled d levels too high, so such a compound's gap is typically 1 to 2 eV too narrow, and can close."], "caution": "Some of these results are doubtful; see the notes after them.", "values": {"has_imaginary_modes": false, "highest_frequency_cm-1": 590, "optical_frequencies_at_gamma_cm-1": [45, 45, 94, 143, 143, 148, 182, 183, 183, 200, 200, 207, 244, 248, 248, 434, 434, 461, 580, 580, 582], "highest_longitudinal_frequency_at_gamma_cm-1": 590, "frequencies_at_zone_boundary_cm-1": {"q = (0, 1/2, 1)": [30, 33, 49, 58, 64, 85, 139, 142, 145, 167, 180, 187, 204, 205, 212, 248, 252, 260, 427, 430, 460, 582, 583, 586], "q = (1/2, 0, 1/2)": [36, 53, 63, 65, 66, 82, 123, 135, 165, 178, 195, 198, 199, 204, 209, 236, 246, 251, 457, 457, 472, 552, 554, 585], "q = (0, 0, 3/2)": [49, 49, 65, 65, 66, 83, 127, 127, 159, 189, 194, 194, 202, 202, 213, 240, 240, 246, 457, 457, 473, 552, 552, 587]}, "dispersion_cm-1": {"(ζ, 0, 0)": {"ζ = 0": [0, 0, 0, 45, 45, 94, 143, 148, 149, 182, 183, 183, 200, 202, 207, 244, 248, 258, 434, 434, 461, 580, 582, 590], "ζ = 3/8*": [23, 36, 49, 62, 70, 83, 134, 138, 157, 176, 191, 194, 200, 204, 209, 238, 249, 252, 443, 455, 466, 560, 569, 585], "ζ = 3/4*": [15, 43, 57, 69, 70, 83, 126, 141, 152, 178, 189, 195, 202, 204, 212, 242, 244, 253, 436, 458, 469, 553, 578, 583], "ζ = 9/8*": [28, 36, 54, 62, 69, 86, 130, 135, 156, 182, 188, 193, 202, 203, 214, 243, 246, 247, 442, 455, 466, 559, 568, 586], "ζ = 3/2": [30, 33, 49, 58, 64, 85, 139, 142, 145, 167, 180, 187, 204, 205, 212, 248, 252, 260, 427, 430, 460, 582, 583, 586]}, "(ζ, ζ, 0)": {"ζ = 0": [0, 0, 0, 45, 45, 94, 143, 148, 149, 182, 183, 183, 200, 202, 207, 244, 248, 258, 434, 434, 461, 580, 582, 590], "ζ = 1/6": [17, 32, 41, 58, 62, 89, 135, 146, 151, 177, 188, 193, 202, 203, 209, 239, 251, 253, 438, 450, 468, 562, 581, 582], "ζ = 1/4*": [7, 41, 56, 68, 69, 81, 130, 143, 153, 174, 191, 195, 202, 203, 210, 237, 248, 255, 437, 458, 468, 554, 576, 583], "ζ = 1/3*": [29, 43, 50, 66, 71, 80, 132, 142, 149, 172, 189, 191, 204, 205, 211, 240, 249, 257, 435, 449, 464, 563, 578, 584], "ζ = 1/2": [30, 33, 49, 58, 64, 85, 139, 142, 145, 167, 180, 187, 204, 205, 212, 248, 252, 260, 427, 430, 460, 582, 583, 586]}, "(0, 0, ζ)": {"ζ = 0": [0, 0, 0, 45, 45, 94, 143, 143, 151, 182, 183, 183, 200, 200, 216, 247, 248, 248, 434, 434, 461, 580, 580, 590], "ζ = 3/8*": [7, 7, 21, 51, 51, 94, 141, 141, 152, 182, 185, 185, 200, 200, 216, 247, 247, 247, 436, 436, 463, 577, 577, 590], "ζ = 3/4*": [24, 24, 40, 60, 60, 93, 135, 135, 155, 184, 188, 188, 201, 201, 216, 245, 245, 247, 444, 444, 467, 568, 568, 589], "ζ = 9/8*": [40, 40, 57, 65, 65, 88, 129, 129, 158, 187, 192, 192, 202, 202, 214, 242, 242, 246, 453, 453, 471, 557, 557, 587], "ζ = 3/2": [49, 49, 65, 65, 66, 83, 127, 127, 159, 189, 194, 194, 202, 202, 213, 240, 240, 246, 457, 457, 473, 552, 552, 587]}}, "density_of_states": {"bin_width_cm-1": 40, "percent_of_modes": [6, 15, 3, 12, 13, 14, 11, 0, 0, 0, 3, 9, 0, 1, 11]}, "mean_frequency_cm-1": 239, "mean_frequency_by_element_cm-1": {"Ag": 130, "Au": 184, "F": 267}, "debye_temperature_of_the_mean_frequency_K": 459, "widest_gap_cm-1": 167, "branch_groups": [{"branches": 6, "range_cm-1": [0, 94], "kinetic_energy_percent": {"F": 61, "Au": 27, "Ag": 11}}, {"branches": 9, "range_cm-1": [123, 216], "kinetic_energy_percent": {"F": 73, "Ag": 24}}, {"branches": 3, "range_cm-1": [236, 260], "kinetic_energy_percent": {"F": 73, "Au": 23}}, {"branches": 3, "range_cm-1": [427, 473], "kinetic_energy_percent": {"F": 100}}, {"branches": 3, "range_cm-1": [552, 590], "kinetic_energy_percent": {"F": 85, "Au": 15}}], "zero_point_energy_meV_per_atom": 44.5, "vibrational_free_energy_meV_per_atom": {"50 K": 43, "100 K": 39, "200 K": 20, "298 K": -8, "600 K": -133, "1000 K": -357}, "vibrational_entropy_J_per_K_mol_atoms": {"50 K": 5.3, "100 K": 12.0, "200 K": 23.2, "298 K": 31.3, "600 K": 47.4, "1000 K": 59.8}, "isochoric_heat_capacity_J_per_K_mol_atoms": {"50 K": 6.8, "100 K": 12.9, "200 K": 19.0, "298 K": 21.6, "600 K": 24.0, "1000 K": 24.6}, "isochoric_specific_heat_at_298_K_J_per_g_K": 0.412, "mean_on_site_force_constant_N_per_m": {"Ag": 131, "Au": 791, "F": 114}, "rms_displacement_along_one_axis_at_298_K_Å": null, "rms_displacement_along_one_axis_at_0_K_Å": null, "rms_displacement_by_axis_at_298_K_Å": null}, "structure": {"cell": {"a": 5.664, "c": 14.55}, "sites": [["Ag", "3a", 0, 0, 0], ["Au", "3b", 0, 0, 0.5], ["F", "18f", 0.023, 0.4284, 0.2445]], "relaxed_in": "r²SCAN", "starting_structure": "a calculated one from the Alexandria database"}, "ground_state": {"method": "r²SCAN", "program": "dft", "energy_above_hull_meV_per_atom": 0, "magnetic_order": "none"}, "notes_on_the_results": {"notes": ["No mode is imaginary at the wavevectors that were calculated. Between them the interpolation dips to 16i cm⁻¹ in a few modes, which is probably its own error. Calculated directly at q = (0, 1/4, 1/2), where it gave 14i, the lowest mode is 18 cm⁻¹. At its other dips, calculated directly, the lowest mode is 17 cm⁻¹ at q = (1/6, 1/6, 0) and 17 cm⁻¹ at q = (1/6, 0, 2/3).", "The zone's boundary is listed only where a wave doubles the cell. The softest mode there has 48% of its kinetic energy on Au, 26% on F and 26% on Ag, and moves the atoms mostly perpendicular to c.", "The displacements are unsettled and may be far off, and the sums at 50 to 200 K are less sure than the rest, since they rest on the longest waves, which the interpolation makes too soft.", "The dispersion's lines are in the reciprocal axes of the conventional cell, and run from Γ up to the wave that doubles the primitive cell. A point with * is interpolated, which is least sure for the lowest branches, and can make a real mode imaginary. At ζ = 0 the longitudinal modes have their shift for that direction. Here the interpolation may well make the lowest modes too soft."]}, "run_times": {"this_property": ["r²SCAN single point, 3 runs (8 atoms): from 11 s (432 k-points) to 23 s (400 k-points) on 4 vCPUs (AMD EPYC), summing to 49 s.", "r²SCAN single point, 78 runs: from 14 s (8 atoms, 8×8×8 k-mesh) to 1.8 min (48 atoms, 72 k-points) on 16 vCPUs (AMD EPYC), summing to 66 min.", "r²SCAN DFPT permittivity and Born charges with their ground state (8 atoms, 196 k-points, 12×12×12 k-mesh for the density and further k-points of its own for the field's response): 1.8 min on 16 vCPUs (AMD EPYC).", "phonopy, phonon spectrum and thermal properties from given force constants (8 atoms): 5 s on 4 vCPUs (AMD EPYC).", "phonopy, phonon density of states from given force constants (8 atoms): 3 s on 4 vCPUs (AMD EPYC).", "phonopy, phonon dispersion from given force constants (8 atoms): 3 s on 4 vCPUs (AMD EPYC).", "Together these used 18 vCPU-hours."]}}